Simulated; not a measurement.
{"formula": "Sr2BiV3O11", "space_group": "P-1", "property": "Seebeck coefficient against doping and temperature", "of": {"carriers": "electrons"}, "method": {"name": "Boltzmann equation at a constant relaxation time, on HSE06's bands with spin–orbit coupling, as our own script fitted them to its levels and r²SCAN's", "program": "The DFT code and BoltzTraP2 26.3.1", "known_error": "In our only tests with gaps over 1 eV in r²SCAN, on three oxides and TiCoSb, whose gaps reach 2.2 eV, it fell short of all 14 measured coefficients, typically by a third. Our checks add no k-points between the lines that a note describes, so a value can occasionally be off by several times what they show, above all where many bands cross near an edge, as in a supercell."}, "notes": ["Each mass is that of one parabolic band with as many electrons and the same conductivity or Seebeck coefficient.", "While one sign of carrier conducts, the coefficient depends on how the relaxation time changes with energy, and not on its length. The second set of values has scattering in proportion to the density of states, which in doped crystals missed measurements by more, nearly always falling short, and sometimes had the wrong sign.", "The highest power factor is sought among the dopings of 10¹⁷ to 10²¹ per cm³ that give the coefficient the carriers' own sign, and leave the Fermi level within 0.5 eV of the gap.", "Doping only moves the Fermi level in the static crystal's bands, which is crude at 10²¹ per cm³. Phonon drag and polarons are left out, and whether the crystal can be so doped or so heated isn't calculated."], "caution": "Some of these results are doubtful; see the notes after them.", "values": {"net_doping_per_cm3": [1e+18, 1e+19, 1e+20, 1e+21], "seebeck_coefficient_microvolt_per_K": {"300 K": [-729, -530, -332, -136], "600 K": [-770, -571, -372, -169], "900 K": [-782, -583, -384, -179]}, "seebeck_coefficient_with_scattering_by_density_of_states_microvolt_per_K": {"300 K": [-727, -529, -330, -131], "600 K": [-771, -572, -373, -171], "900 K": [-783, -585, -386, -181]}, "seebeck_coefficient_by_axis_microvolt_per_K": {"best conducting": {"300 K": [-733, -535, -336, -138], "600 K": [-771, -573, -374, -170], "900 K": [-782, -583, -384, -178]}, "second": {"300 K": [-667, -469, -271, -86], "600 K": [-728, -530, -331, -136], "900 K": [-764, -566, -368, -171]}, "third": {"300 K": [null, null, null, null], "600 K": [null, null, null, null], "900 K": [null, null, null, null]}}, "conductivity_over_relaxation_time_1e18_per_ohm_m_s": {"300 K": [0.0053, 0.053, 0.52, 5.1], "600 K": [0.0046, 0.046, 0.46, 4.4], "900 K": [0.0039, 0.039, 0.38, 3.6]}, "conductivity_over_relaxation_time_by_axis_1e18_per_ohm_m_s": {"best conducting": {"300 K": [0.015, 0.15, 1.5, 14], "600 K": [0.013, 0.13, 1.3, 13], "900 K": [0.011, 0.11, 1.1, 10]}, "second": {"300 K": [0.00098, 0.0097, 0.093, 0.61], "600 K": [0.00056, 0.0056, 0.054, 0.44], "900 K": [0.0004, 0.004, 0.04, 0.34]}, "third": {"300 K": [null, null, null, null], "600 K": [null, null, null, null], "900 K": [null, null, null, null]}}, "fermi_level_above_the_conduction_band_bottom_eV": {"300 K": [-0.17, -0.11, -0.05, 0.03], "600 K": [-0.37, -0.25, -0.13, 0.0], "900 K": [-0.59, -0.41, -0.23, -0.04]}, "conductivity_mass_in_electron_masses": {"300 K": [5.3, 5.3, 5.4, 5.6], "600 K": [6.1, 6.1, 6.1, 6.4], "900 K": [7.3, 7.3, 7.4, 7.9]}, "seebeck_mass_in_electron_masses": {"300 K": [6.2, 6.2, 6.1, 5.3], "600 K": [4.2, 4.2, 4.2, 3.6], "900 K": [3.1, 3.1, 3.1, 2.7]}, "highest_power_factor_over_relaxation_time_1e10_W_per_m_K2_s": {"300 K": 9.8, "600 K": 13, "900 K": 12}, "doping_at_that_power_factor_per_cm3": {"300 K": 7e+20, "600 K": 8e+20, "900 K": 8e+20}, "seebeck_coefficient_at_that_power_factor_microvolt_per_K": {"300 K": -171, "600 K": -190, "900 K": -197}, "gap_of_these_bands_eV": 3.91}, "structure": {"cell": {"a": 6.984, "b": 7.009, "c": 10.225, "alpha": 98.87, "beta": 95.76, "gamma": 92.54}, "sites": [["Sr", "2i", 0.147, 0.2543, 0.4761], ["Sr", "2i", 0.1583, 0.6079, 0.8646], ["Bi", "2i", 0.3468, 0.076, 0.1406], ["V", "2i", 0.1392, 0.1114, 0.8351], ["V", "2i", 0.3423, 0.7634, 0.5391], ["V", "2i", 0.3683, 0.5769, 0.237], ["O", "2i", 0.0451, 0.0578, 0.2327], ["O", "2i", 0.084, 0.2584, 0.9726], ["O", "2i", 0.1634, 0.4655, 0.2633], ["O", "2i", 0.1861, 0.9139, 0.489], ["O", "2i", 0.2002, 0.2576, 0.7301], ["O", "2i", 0.1998, 0.6041, 0.5986], ["O", "2i", 0.3276, 0.7493, 0.1375], ["O", "2i", 0.3285, 0.9719, 0.8927], ["O", "2i", 0.4686, 0.1264, 0.3506], ["O", "2i", 0.4734, 0.6596, 0.4055], ["O", "2i", 0.4926, 0.4026, 0.1561]], "relaxed_in": "r²SCAN", "starting_structure": "a calculated one from the Materials Project"}, "ground_state": {"method": "r²SCAN", "program": "dft", "energy_above_hull_meV_per_atom": 0, "magnetic_order": "none"}, "notes_on_the_results": {"notes": ["The electrons are so heavy that they may hop rather than move in bands, which the calculation assumes.", "The bands are r²SCAN's, corrected by a fit to HSE06's own levels at 36 k-points. Near the edges the fit misses a point that is left out of it by about 2 meV, on average.", "The bands have a gap of 3.91 eV, against a gap of 2.96 eV in r²SCAN with spin–orbit coupling.", "Within 0.3 eV of their bottom, the conduction bands have minima at the zone-boundary point k = (0.5, −0.5, 0) (one valley) and at the zone-boundary point k = (0, 0.5, 0) (one valley, 0.04 eV higher). Here k is in the reciprocal axes of the conventional cell. Valleys with a barrier of under 15 meV between them count as one. Where two bands cross, the interpolation can make the crossing look like a valley.", "The sums count the calculated bands' states within 1.2 eV of the band edges, with BoltzTraP2's limit on the Fermi function's argument (fd._FD_XMAX) set to 60. For the second set, our script finds the mean squared velocity at each energy in bins of 0.005 meV, on up to eight randomly shifted k-meshes.", "BoltzTraP2 interpolated the bands from 364 k-points that symmetry leaves distinct, and misses further points near the edges by about 1 meV. The crystal's lattice planes lie up to 10.0 Å apart, so each k-point near a band edge was put on a line of 12 across the zone, at right angles to those planes. As a check, the sums were repeated with lines of half as many, and with a Fourier series that is smoother from one line to the next, each time with other random shifts. That changes the given tables of Seebeck coefficients and conductivities by 2% or less, with a coefficient's size taken as at least 86 μV/K and at most 500. The values along an axis are null wherever it conducts under 2% as well as the best, since the fit's errors of a few meV can exceed the bands' own dispersion along it.", "The values without an axis are for grains of all orientations side by side. In so low a symmetry the axes are the conductivity's principal ones, which are found anew at each doping and temperature. It can conduct under 5% as well along the second and along the third as it does at best, so the coefficient there is of little use.", "The remaining notes are on the crystal's structure and ground state.", "Without spin–orbit coupling, a wide gap in r²SCAN of an oxide of Bi is typically within about 10% of the measured edge of absorption."]}, "run_times": {"this_property": ["r²SCAN+SOC single point with band energies, 5 runs (34 atoms, 24 k-points): from 42 s (bands at 38 k-points) to 2.1 min (bands at 39 k-points) on 16 vCPUs, summing to 7.2 min.", "Gaussian-process model of a hybrid's correction to the bands, 3 runs: 1 to 2 s each on 4 vCPUs (AMD EPYC), summing to 4 s.", "HSE06+SOC single point with band energies, 5 runs (34 atoms, 8 k-points, bands at 6 k-points, light settings): 2.3 to 4.3 min each on 32 vCPUs (Intel Xeon), summing to 17 min.", "r²SCAN+SOC single point with band energies, 5 runs (34 atoms, 24 k-points): from 2.0 min (bands at 50 k-points) to 3.9 min (bands at 49 k-points) on 16 vCPUs (Intel Xeon), summing to 14 min.", "BoltzTraP2, band interpolation and Boltzmann transport, 3 runs (34 atoms, 22 bands): from 12 s (184 irreducible k-points) to 20 s (364 irreducible k-points) on 4 vCPUs (AMD EPYC), summing to 52 s.", "BoltzTraP2, band interpolation and search for valleys (34 atoms, 22 bands, 123 irreducible k-points): 2 s on 4 vCPUs (AMD EPYC).", "Together these used 15 vCPU-hours."]}}